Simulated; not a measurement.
{"title": "V dissolved in ε-TaN", "series": ["Guests in ε-TaN, between the sites", "Guests in ε-TaN, on the Ta site", "V in conducting nitrides, between the sites", "V in conducting nitrides, on a metal's site"], "method": "Plane-wave PAW DFT in our DFT code, in a neutral periodic cell of the ideal crystal, of fixed size, at 0 K, with no zero-point energy or spin–orbit coupling. The learned potential PET-OMat-S 1.0 proposed starting structures, and gives none of the values. r²SCAN relaxed them with quicker settings: a 2×2×2 k-mesh, a smearing of 0.2 eV, coarser grids, larger cores for a host's late metals, and plane waves that fade out around 390 eV. r²SCAN's energies are single points at those structures, on a 5×4×4 mesh (interpolated from a coarser one) with that cutoff at 510 eV and a search for lower electronic and magnetic states, and are extrapolated from a smearing of 0.1 eV to none. PBEsol, RPBE and optB86b-vdW gave single points on the coarse mesh, with spin only where r²SCAN has moments and with those structures stretched to each one's own lattice, and take r²SCAN's correction for the mesh. Tantalum has 13 valence electrons.", "definitions": "A solution energy is that of putting one guest atom in the crystal, and is positive where that costs energy. The guest comes from body-centred cubic V. A removed host atom goes to a reservoir at either of two limits. Each is where the host meets that pure element (body-centred cubic Ta; N₂ gas) or, if that comes first, where the other element's vacancies cost nothing. Each method has its own limits, which are named as in r²SCAN. These are outer bounds, which ignore antisites, the host's other compounds and any that the guest would form. A relaxation volume is by how much the defect would swell the crystal at a fixed shape (which the bulk modulus also assumes), from the cell's pressure. The strain energy is roughly what that swelling would take off the solution energy, and hasn't been taken off. A route's highest saddle includes the making of any vacancy, and so is its activation energy in equilibrium, along its easiest direction. Routes and sites that aren't listed aren't compared, and may be lower.", "known_errors": "These solution energies haven't been checked against measurements. Interstitials' barriers in compounds haven't been checked against measurements. In compounds, activation energies were on average 51% off the measured ones, and 9 of 10 were too high. That misses our mark for the values. In tests, a final mesh 1.6 times as dense moved 9 solution energies by 0.03 eV on average (0.9% of their size, and 0.06 eV at most). Cells of twice the size moved 15 solution energies by 0.05 eV on average (1.4% of their size, and 0.19 eV at most). VASP in our DFT code's place moved 9 solution energies by 0.01 eV on average (0.3% of their size, and 0.03 eV at most).", "doubts": ["Some of these results are doubtful; see the notes after them."], "host": {"name": "ε-TaN", "structure": "the hexagonal ε phase", "space_group": "P-62m (189)", "r²SCAN lattice constants, Å": [5.201, 5.201, 2.909], "r²SCAN bulk modulus, GPa": 324, "supercell": "270 sites, at least 14.55 Å from their images", "formation energy, eV per atom": {"r²SCAN": -1.35, "PBEsol": -1.34, "RPBE": -0.98, "optB86b-vdW": -1.34}, "r²SCAN mean Bader charges, e": {"Ta": 1.72, "N": -1.72}, "r²SCAN chemical potentials, in eV from the pure elements'": {"Ta-rich": {"Ta": 0.0, "N": -2.7}, "N-rich": {"Ta": -2.7, "N": 0.0}}}, "sites": {"on the Ta site": {"solution energy, eV": {"against pure Ta": {"r²SCAN": 0.43, "PBEsol": 0.41, "RPBE": 0.34, "optB86b-vdW": 0.41}, "Ta-rich": {"r²SCAN": 0.43, "PBEsol": 0.41, "RPBE": 0.34, "optB86b-vdW": 0.41}, "N-rich": {"r²SCAN": -2.27, "PBEsol": -2.28, "RPBE": -1.62, "optB86b-vdW": -2.27}}, "agreement": "r²SCAN, PBEsol, RPBE and optB86b-vdW put its value against pure Ta from 0.34 to 0.43 eV, a spread of 21% of r²SCAN's value.", "in r²SCAN": {"guest's nearest atoms' distances, Å": {"N": [1.97, 1.97, 1.97]}, "guest's Bader charge, e": 1.24, "guest's Bader volume, Å³": 10.7, "guest's moment, μB": 0.0, "relaxation volume, Å³": -3.1, "those distances in the perfect crystal, Å": {"N": [2.04, 2.04, 2.04]}, "guest's distance from the site, Å": 0.0, "largest move of a host atom, Å": 0.07, "strain energy of the fixed cell, eV": 0.0, "atoms around the guest (x y z from it, Å)": "N 1.97 0.00 0.00; N -0.98 -1.71 0.00; N -0.99 1.71 0.00; Ta 0.00 0.00 2.91; Ta 0.00 0.00 -2.91; N -3.16 0.00 0.00; N 1.58 2.74 0.00; N 1.58 -2.74 0.00; Ta -2.58 1.49 1.45; Ta -2.58 -1.50 1.45; Ta -2.58 1.49 -1.45; Ta -2.58 -1.50 -1.45; Ta 2.59 1.49 1.45; Ta 0.00 2.99 1.45; Ta 2.59 1.49 -1.45; Ta 0.00 2.99 -1.45; Ta 2.59 -1.49 1.45; Ta 2.59 -1.49 -1.45; Ta 0.00 -2.99 1.45; Ta 0.00 -2.99 -1.45", "each Wyckoff site's energy over the lowest, with the quicker settings, eV": [["1a", 0.0], ["2d", 0.17]]}}, "added, as an interstitial": {"solution energy, eV": {"r²SCAN": 7.76, "PBEsol": 7.62, "RPBE": 7.59, "optB86b-vdW": 7.43}, "agreement": "r²SCAN, PBEsol, RPBE and optB86b-vdW put it from 7.43 to 7.76 eV, a spread of 4% of r²SCAN's value.", "in r²SCAN": {"form": "The guest lies off the sites, 1.85 Å from the nearest.", "guest's nearest atoms' distances, Å": {"N": [2.2, 2.2, 2.2, 2.2, 2.5, 2.5], "Ta": [2.28, 2.28, 2.37, 2.37]}, "guest's Bader charge, e": 0.84, "guest's Bader volume, Å³": 8.7, "guest's moment, μB": 0.0, "relaxation volume, Å³": 13.1, "atoms around the guest (x y z from it, Å)": "N 0.11 -1.67 1.43; N 0.11 -1.67 -1.43; N 0.11 1.67 1.43; N 0.11 1.67 -1.43; Ta 1.38 0.00 1.82; Ta 1.38 0.00 -1.82; Ta -1.68 -1.68 0.00; Ta -1.68 1.68 0.00; N -2.05 0.00 1.44; N -2.05 0.00 -1.44; Ta 1.13 -2.96 0.00; Ta 1.13 2.96 0.00", "strain energy of the fixed cell, eV": 0.06}}}, "compared": {"Ta-rich": {"lowest of these sites": {"r²SCAN": "Ta site", "PBEsol": "Ta site", "RPBE": "Ta site", "optB86b-vdW": "Ta site"}, "each route's highest saddle over the guest on its lowest site, eV": {"as an interstitial": {"r²SCAN": 8.67, "PBEsol": 8.48, "RPBE": 8.33, "optB86b-vdW": 8.27}, "by Ta vacancies": {"r²SCAN": 6.72, "PBEsol": 6.99, "RPBE": 5.93, "optB86b-vdW": 6.71}}, "lowest of these routes": {"r²SCAN": "by Ta vacancies", "PBEsol": "by Ta vacancies", "RPBE": "by Ta vacancies", "optB86b-vdW": "by Ta vacancies"}}, "N-rich": {"lowest of these sites": {"r²SCAN": "Ta site", "PBEsol": "Ta site", "RPBE": "Ta site", "optB86b-vdW": "Ta site"}, "each route's highest saddle over the guest on its lowest site, eV": {"as an interstitial": {"r²SCAN": 11.37, "PBEsol": 11.16, "RPBE": 10.29, "optB86b-vdW": 10.95}, "by Ta vacancies": {"r²SCAN": 4.02, "PBEsol": 4.3, "RPBE": 3.96, "optB86b-vdW": 4.03}}, "lowest of these routes": {"r²SCAN": "by Ta vacancies", "PBEsol": "by Ta vacancies", "RPBE": "by Ta vacancies", "optB86b-vdW": "by Ta vacancies"}}}, "notes_on_the_results": {"doubts": ["The route as an interstitial has doubts, which its own record lists.", "The route by Ta vacancies has doubts, which its own record lists."]}, "run_times": ["r²SCAN relaxation of the perfect supercell, in our DFT code (270 atoms): 568 s on 16 vCPUs (AMD EPYC).", "r²SCAN single points at the full cutoff, on the fine mesh with a search for lower electronic states, and on the coarse mesh, in our DFT code (270 atoms): 63 s on one H200.", "single points in PBEsol, RPBE, optB86b-vdW, in our DFT code (270 atoms): 1,193 s on 8 vCPUs (AMD EPYC).", "relaxations of a reference crystal or molecule in each functional, in our DFT code, 8 runs (1 to 6 atoms): 5 to 84 s each on 8 vCPUs (AMD EPYC, Intel Xeon).", "a search for single sites' forms with the learned potential PET-OMat-S 1.0, which only proposes structures (270 atoms): 416 s on 4 vCPUs (AMD EPYC).", "r²SCAN relaxations of one site, in our DFT code (270 atoms): 2,058 s on 16 vCPUs (Intel Xeon 6975P-C).", "r²SCAN single points at the full cutoff, on the fine mesh with a search for lower electronic states, and on the coarse mesh, in our DFT code, 5 runs (270 to 271 atoms): 61 to 235 s each on one H100.", "single points in PBEsol, RPBE, optB86b-vdW, in our DFT code, 2 runs (270 to 271 atoms): 21 to 211 s each on one H100.", "a search for forms and paths with the learned potential PET-OMat-S 1.0, which only proposes structures (271 atoms): 3,083 s on 8 vCPUs (AMD EPYC).", "a stretch of the search for the lowest path, which is many r²SCAN relaxations and elastic bands, in our DFT code, 3 runs (271 atoms): 242 to 2,887 s each on one H100."]}